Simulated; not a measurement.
{"formula": "Sb4O4(SO4)(OH)2", "space_group": "Pca2_1", "property": "point defect", "of": {"defect": "H vacancy", "site": ["H", "4a", 0.1382, -0.0154, 0.111]}, "method": {"name": "HSE06 supercell at one k-point, with the atoms held where r²SCAN left them after a search in PBEsol, and corrected for its size", "program": "VASP 6.6.1, with our DFT code for the band gap and the permittivities, and pydefect 0.10.1 for the correction"}, "notes": ["Charges from +1 to −3 were calculated, in a supercell of 136 atoms whose images lie 11.6 Å apart. There, at one mean-value k-point, away from Γ, VASP relaxed eleven defect structures with PBEsol, and then, with r²SCAN, the best at each charge that the defect held. A relaxation stops, often at its first step in the second functional, once it is predicted to gain under 4 meV more in the first or 8 meV in the second, and that gain is counted. One that runs out of steps may have up to 50 meV left. The size correction (after Kumagai and Oba) uses a static permittivity of 13 to 26 by axis. Of two sites it is on the one that is lowest at a charge of −1, by 0.03 eV in PBEsol. Its other charges were started only there, and on another site its levels may differ.", "Only the nearest neighbours are listed, so longer bonds may be left out.", "The remaining notes are on the crystal's structure and ground state.", "The gap in r²SCAN is typically 20 to 30% too narrow, by our tests."], "caution": "Some of these results are doubtful; see the notes after them.", "values": {"host_band_gap_eV": 4.65, "stable_charges": null, "transition_levels": [{"charges": "+1/-1", "above_valence_band_eV": 1.34, "below_conduction_band_eV": 3.31}, {"charges": "-1/-3", "above_valence_band_eV": null, "below_conduction_band_eV": null}]}, "structure": {"cell": {"a": 5.803, "b": 11.308, "c": 15.024}, "sites": [["Sb", "4a", 0.0209, 0.1382, 0], ["Sb", "4a", 0.0529, 0.3586, 0.4839], ["Sb", "4a", 0.1032, 0.4124, 0.1586], ["Sb", "4a", 0.1545, 0.0928, 0.3188], ["O", "4a", 0.0383, 0.2916, 0.7703], ["O", "4a", 0.0717, 0.0104, 0.8844], ["O", "4a", 0.1165, 0.4905, 0.5859], ["O", "4a", 0.1543, 0.8879, 0.2201], ["O", "4a", 0.1477, 0.7515, 0.8176], ["O", "4a", 0.1847, 0.294, 0.0668], ["O", "4a", 0.2044, 0.1922, 0.428], ["O", "4a", 0.2233, 0.0369, 0.0714], ["O", "4a", 0.2193, 0.4475, 0.9134], ["O", "4a", 0.2268, 0.698, 0.6635], ["H", "4a", 0.1382, -0.0154, 0.111], ["H", "4a", 0.1408, 0.3976, 0.8702], ["S", "4a", 0.1818, 0.7623, 0.244]], "relaxed_in": "r²SCAN", "starting_structure": "a measured one from the Crystallography Open Database"}, "ground_state": {"method": "r²SCAN", "program": "our DFT code", "energy_above_hull_meV_per_atom": 0, "magnetic_order": "none"}, "notes_on_the_results": {"notes": ["VASP then ran HSE06 on six of the defect's structures and on the perfect cell, with the atoms held. Those are the states that were stable in r²SCAN or might become so, and the hybrid hasn't tested any other charge. The valence-band top is the perfect cell's highest level, moved by r²SCAN's step from its k-point to the true top, and the gap of 4.6 eV is HSE06's by our DFT code. These values leave out spin–orbit coupling, which narrows the ground state's gap by 0.04 eV.", "The study in r²SCAN has these doubts. At a charge of −3, but for the move of the conduction-band bottom to HSE06's, electrons are bound hardly more deeply than in the perfect crystal, if at all, and may lie on the host. So that charge isn't counted. Whether a charge more negative than −1 is stable isn't known, since that turns on an energy that this method can't give. The hybrid ran only on its structures, so a level beside a charge of −3 isn't settled here either.", "As the Fermi level rises through the gap, the defect's charge seems to go from +1 to −1, then −3. (+1/−1) lies 1.34 eV above the valence-band top and 3.31 eV below the conduction-band bottom. It takes more than one electron at once (negative U), and there the charge 0 lies 0.48 eV higher. (−1/−3) isn't settled, and came out 3.66 eV above the valence-band top and 0.99 eV below the conduction-band bottom. It takes more than one electron at once (negative U), and there the charge −2 lies 0.49 eV higher.", "Counting from the valence-band top, the study from r²SCAN's energies, in the same gap, has (+1/−1) at 1.25 eV; (−1/−3) at 3.61 eV. Not all of that study's levels are settled.", "At a charge of −1, its nearest O (at first 0.97 Å away) moves about 0.5 Å outwards. At a charge of −3, its nearest O (at first 0.97 Å away) moves about 0.45 Å outwards. At a charge of +1, one O atom nearby moves 1.5 Å, and then has 2 Sb at 1.90 to 2.00 Å, and one O and one Sb have formed a bond of 2.16 Å.", "HSE06 often makes so wide a gap too narrow, by a few tenths of an eV or, in the widest, by over 2 eV, so levels may lie further from one edge or both than is given, and one just inside the true gap may be missed."], "on_the_method": {"known_error": "This sort of defect wasn't checked systematically, but donors' levels deeper than 0.1 eV were 0.3 eV from measured ones on average, and anion vacancies' 0.5 eV."}}, "run_times": {"this_property": ["Our DFT code, HSE06 single point (68 atoms, 6 k-points): 3.9 min on 32 vCPUs (AMD EPYC).", "Our DFT code, r²SCAN single point with band energies (68 atoms, 30 k-points, bands at 4 k-points): 46 s on 16 vCPUs (AMD EPYC).", "Our DFT code, r²SCAN DFPT Γ-point phonons, permittivity and Born charges with their ground state (68 atoms, 8 k-points, further k-points of its own for the field's response): 6.5 min on 16 vCPUs (AMD EPYC).", "pydefect, finite-size charge corrections, 26 runs: 2 to 7 s each on 4 vCPUs, summing to 88 s.", "Its runs, timed or not, include those on the perfect crystal, and the semilocal search for the defect's structures."]}}